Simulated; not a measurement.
{"formula": "Ni5SnS2", "space_group": "I4/mmm", "property": "Mössbauer parameters", "of": {"nucleus": "119Sn"}, "method": {"name": "r²SCAN+rVV10", "program": "dft", "known_error": "In our tests its isomer shifts missed 27 measured ones by 0.12 mm/s on average, and its splittings were typically a quarter off, and too large for tin(II)."}, "notes": ["The parameters are for atoms at rest. Velocities are for the γ ray of 23.87 keV. The splitting has the sign of eQVzz, for the excited level's tabulated quadrupole moment Q of −132 mb (Stone, IAEA, INDC(NDS)-0833, 2021).", "The hyperfine field rests on the calculated magnetic order, leaves out its orbital and dipolar parts, and isn't given as a value. At Sb in Pd₂MnSb it was 15% too large (Phys. Rev. C 13, OSTI 7362589).", "The isomer shift is against CaSnO₃ or SnO₂, from the density at the nucleus by a straight line that is fitted to the measured shifts of 27 sites. How well it ranks similar crystals hasn't been tested.", "Spin–orbit coupling is left out, which can move the gradients at and beside Sn. In our tests it moved some heavy elements' by next to nothing, and Bi's in Bi₂Se₃ by over half.", "The gradients are those of the magnetic state, whose order, uneven filling of the orbitals or slight distortion can give a site a gradient or an asymmetry that the structure's symmetry forbids."], "caution": "The crystal's structure or ground state is in some doubt; see the notes after the results.", "values": {"sites": {"Sn": {"isomer_shift_mm_per_s": 1.37, "quadrupole_splitting_mm_per_s": -0.07, "Vzz_1e21_V_per_m2": 0.87, "asymmetry": 0, "Vzz_axis": "along c", "contact_hyperfine_field_T": null}}}, "structure": {"cell": {"a": 3.635, "c": 17.271}, "sites": [["Ni", "2a", 0, 0, 0], ["Ni", "8g", 0, 0.5, 0.1092], ["Sn", "2b", 0, 0, 0.5], ["S", "4e", 0, 0, 0.1796]], "relaxed_in": "r²SCAN+rVV10", "starting_structure": "a guess, made by putting other elements into a known structure and scaling its cell"}, "ground_state": {"method": "r²SCAN+rVV10", "program": "dft", "energy_above_hull_meV_per_atom": 24, "magnetic_order": "antiferromagnetic", "kind_of_order_is_decided_in_this_method": false}, "notes_on_the_results": {"notes": ["At Sn the calculation gives a contact hyperfine field of zero.", "By Löwdin's projections, Sn's valence shell holds 1.46 s and 3.14 p electrons, of which the p orbital along the axis of Vzz holds 1.07 electrons, and the two across it 1.03 each on average. These counts move charge from anions to cations, so they compare only between sites with like neighbours, and to about 0.03 electron. In our tests an imbalance of under 0.2 electron followed the gradient poorly. In a few test crystals an s electron was worth about +3.6 mm/s of shift, and a p electron −0.4.", "The remaining notes are on the crystal's structure and ground state.", "The magnetic order is undecided, since the lowest states are too close to rank with confidence. DFT often gives a metal weak moments that the real one lacks, so this one's may not be real."]}, "run_times": {"this_property": ["r²SCAN+rVV10 single point with electric field gradients, 2 runs (8 atoms, spin-polarised): 68 s (1,944 k-points) and 2.3 min (3,456 k-points) on 16 vCPUs (AMD EPYC).", "r²SCAN+rVV10 single point (8 atoms, 800 k-points, spin-polarised): 44 s on 16 vCPUs (AMD EPYC).", "Together these used 67 vCPU-minutes."]}}